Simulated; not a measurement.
{"formula": "CaCrO4", "space_group": "I4_1/amd", "property": "point defect", "of": {"defect": "Cl on O's site"}, "method": {"name": "r²SCAN supercell at one k-point, searched from several starting structures in PBEsol, corrected for its size, and set against HSE06's band edges", "program": "VASP 6.6.1, with our DFT code for the band edges and the permittivity, and pydefect 0.10.1 for the correction"}, "notes": ["Charges from +1 to −1 were calculated, in a supercell of 48 atoms whose images lie 9.6 Å apart. There, at one mean-value k-point, away from Γ, VASP relaxed 13 defect structures with PBEsol, and then, with r²SCAN, the best at each charge that the defect held. A relaxation stops, often at its first step in the second functional, once it is predicted to gain under 4 meV more in the first or 8 meV in the second, and that gain is counted. One that runs out of steps may have up to 50 meV left. The size correction (after Kumagai and Oba) uses a static permittivity of 7.0 to 9.9 by axis.", "The remaining notes are on the crystal's structure and ground state.", "In a chromate or an alkali metal's vanadate, the gap in r²SCAN can be too wide, as four were by 15 to 23% in our tests."], "caution": "Some of these results are doubtful; see the notes after them.", "structure": {"origin_choice": 2, "cell": {"a": 7.23, "c": 6.254}, "sites": [["Ca", "4a", 0, 0.75, 0.125], ["Cr", "4b", 0, 0.25, 0.375], ["O", "16h", 0, 0.0702, 0.2154]], "relaxed_in": "r²SCAN", "starting_structure": "a measured one from the Crystallography Open Database"}, "values": {"host_band_gap_eV": 3.69, "stable_charges": [1, 0], "transition_levels": [{"charges": "+1/0", "above_valence_band_eV": 2.3, "below_conduction_band_eV": 1.4}], "formation_energy_with_fermi_level_at_valence_band_top_eV": {"+1": -0.23, "0": 2.07, "-1": 6.03}, "formation_energy_with_fermi_level_in_mid_gap_eV": 1.61, "growth_for_these_energies": {"favours_the_defect": "most", "chemical_potentials_from_elements_at_0_K_eV": {"Cl": -1.2, "O": -1.31}, "in_equilibrium_with": ["Cl₂ gas at 1000 K and 1 bar", "solid CaCl₂ from the Materials Project", "solid Cr₂O₃ from the Materials Project"]}, "unpaired_electrons": {"+1": 0, "0": 1}, "capture_of_a_carrier": {"charge_before": 0, "captures": "hole", "zero_phonon_line_eV": 2.3, "relaxation_energy_eV": 0.8, "mean_phonon_energy_meV": 77, "huang_rhys_factor": 10.5, "classical_barrier_to_nonradiative_capture_eV": 0.7, "emission_peak_if_radiative_eV": 1.5, "emission_width_at_300_K_eV": 0.61}}, "ground_state": {"method": "r²SCAN", "program": "our DFT code", "energy_above_hull_meV_per_atom": 0, "magnetic_order": "none"}, "notes_on_the_results": {"notes": ["Aligned by the mean electrostatic potential, HSE06's valence-band top lies 0.67 eV below r²SCAN's, and its conduction-band bottom 0.45 eV above r²SCAN's, whose gap is 2.58 eV with the supercell's settings. Unless it is said below, a deep level stays put while those edges move, so its depth changes by that edge's shift.", "No negative state was found to be stable in the gap (though the crossing (0/−1) lies only 0.27 eV inside the conduction band).", "At a charge of +1, it has 1 Cr at 2.09 Å and 2 Ca at 2.66 to 2.78 Å, where O had 1 Cr at 1.64 Å and 2 Ca at 2.38 to 2.49 Å, and lies 0.6 Å off the site. At a charge of 0, with one unpaired electron and 77% of the atoms' spin on one Cr, it has 1 Cr at 2.15 Å and 2 Ca at 2.60 to 2.75 Å, where O had 1 Cr at 1.64 Å and 2 Ca at 2.38 to 2.49 Å, and lies 0.5 Å off the site.", "At a charge of 0 the defect can capture a hole from the valence-band top, which frees 2.30 eV. The atoms then move, by 1.4 amu^½ Å in mass-weighted distance, and give 0.80 eV to phonons, so the emission peaks at 1.50 eV. Of that relaxation, 0.31 eV is the correction for the cell's size, mostly for the ions' polarisation beyond it. The motion and its forces are only those within the cell. By the forces that set off that motion, the phonons' mean energy is 77 meV, and so the Huang–Rhys factor is 10. That makes the band 0.58 eV wide at half its height in the cold, and 0.61 eV at 300 K. The two states' parabolas cross 0.70 eV up, which is the classical barrier to capture without light. Any error in HSE06's gap passes into these energies. Stiff modes rule the phonons' mean energy, so the Huang–Rhys factor is a lower bound. The hole is taken from its band's edge, though by this method it first traps itself in this crystal, by 0.40 eV, which would lower the zero-phonon line by as much. In our tests in GaN, this method's emission peaks were 0.15 to 0.9 eV too low.", "At a charge of −1 the extra electrons spread widely from each of the search's usual starting structures that settled in PBEsol, whose conduction band lies too low. So three distorted starting structures were relaxed again at a k-point where that band lies 0.30 eV higher. None gave a settled structure with those electrons localised in the gap. A DX centre isn't ruled out.", "Cl₂ and O₂ are taken as no richer than at 1000 K and 1 bar, and all else is at 0 K. With the Fermi level less than 0.23 eV above the valence-band top its energy is below zero, so it would form until it had pushed the Fermi level back. The supercell's shape and volume were held, and the strain around this Cl reaches its images, so the formation energies may be too high or too low.", "At a charge of −1, where it isn't stable, the last carriers may be the band's own, which only so small a cell holds near the defect. Only the nearest neighbours are listed, so longer bonds may be left out. In such a compound of Cr, HSE06's gap may be too wide as well as too narrow, and the levels' depths err with it. The edges' error also passes into the formation energies of charged states, and of those with a shallow or localised carrier."], "on_the_method": {"known_error": "Twenty donors' levels were 0.15 eV from measured ones on average, but the seven deeper than 0.1 eV were 0.4 off and the worst 1.4; formation energies were 0.5 eV off for Schottky and Frenkel pairs, nearly all in halides, and a like calculation of neutral oxygen vacancies was 0.8 eV off."}}, "run_times": {"this_property": ["Our DFT code, r²SCAN single point (12 atoms, 4×4×4 k-mesh): 8 s on 4 vCPUs (Intel Xeon Platinum 8488C).", "Our DFT code, HSE06 single point (12 atoms, 4×4×4 k-mesh): 18 s on 16 vCPUs (Intel Xeon).", "Our DFT code, r²SCAN single point with band energies (12 atoms, 5×5×5 k-mesh, bands at 4 k-points): 8 s on 4 vCPUs (Intel Xeon).", "Our DFT code, r²SCAN DFPT Γ-point phonons, permittivity and Born charges with their ground state (12 atoms, 5×5×5 k-mesh, further k-points of its own for the field's response): 21 s on 16 vCPUs (AMD EPYC).", "pydefect, finite-size charge corrections, 13 runs: 2 s each on 4 vCPUs, summing to 26 s.", "Its runs, timed or not, include those on the perfect crystal, and any on an element, but not those behind its hull of competing phases."]}}